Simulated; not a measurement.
{"formula": "ZrO2", "space_group": "Pca2_1", "property": "point defect", "of": {"defect": "Ce on Zr's site"}, "method": {"name": "DD-RSH-CAM supercell at one k-point, with the atoms relaxed from where r²SCAN left them after a search in PBEsol, and corrected for its size, with r²SCAN's changes of energy in a larger supercell of 192 atoms", "program": "VASP 6.6.1, with our DFT code for the band gap and the permittivities, and pydefect 0.10.1 for the correction", "known_error": "Levels of a 4f shell weren't checked against measurement, but in r²SCAN Eu's lay 1.1 and 2.9 eV nearer the valence band, in two crystals, than an empirical model of spectra puts them; those tests had no larger supercell and no relaxation in the hybrid. This method failed a later check on impurities of many sorts, though it would have passed without the cases in Ge. It missed 6 of 24 measured levels, and we allowed at most a fifth. With each missed one put at a band edge, it was off by 19% of the gap on average, and a guess of mid-gap by 28%. That leaves out 82 more, which it hadn't settled or hadn't been run for. Of the 17 in hosts other than Ge it missed 3, and was off by 14%, against that guess's 25%."}, "notes": ["Charges from +2 to −4 were calculated, in a supercell of 96 atoms whose images lie 10.6 Å apart. There, at one mean-value k-point, away from Γ, VASP relaxed 63 defect structures with PBEsol, and then, with r²SCAN, the best at each charge that the defect held. A relaxation stops, often at its first step in the second functional, once it is predicted to gain under 4 meV more in the first or 8 meV in the second, and that gain is counted. One that runs out of steps may have up to 50 meV left. The size correction (after Kumagai and Oba) uses a static permittivity of 22 to 28 by axis.", "An electron that might trap itself beside it wasn't sought.", "The remaining notes are on the crystal's structure and ground state.", "The gap in r²SCAN is typically 20 to 30% too narrow, by our tests."], "caution": "Some of these results are doubtful; see the notes after them.", "values": {"stable_charges": null, "transition_levels": null}, "structure": {"cell": {"a": 5.287, "b": 5.073, "c": 5.098}, "sites": [["Zr", "4a", 0.0306, 0.2336, 0], ["O", "4a", 0.1342, 0.4323, 0.3582], ["O", "4a", 0.2294, 0.9637, 0.7512]], "relaxed_in": "r²SCAN", "starting_structure": "a calculated one from the Materials Project"}, "ground_state": {"method": "r²SCAN", "program": "our DFT code", "energy_above_hull_meV_per_atom": 17, "magnetic_order": "none"}, "notes_on_the_results": {"notes": ["VASP then relaxed the perfect cell and five of the defect's structures in DD-RSH-CAM, on the same lattice. The perfect cell's atoms moved by up to 0.06 Å, which gained 0.17 eV, and the defect's structures were given the same moves beforehand. The valence-band top is the perfect cell's highest level, moved by r²SCAN's step from its k-point to the true top. The gap of 6.44 eV is DD-RSH-CAM's by our DFT code on r²SCAN's structure, plus the 0.04 eV by which relaxing widened it at the cell's k-point. DD-RSH-CAM's share of exact exchange falls from 100% at short range to 20% at long range, which is the inverse of the crystal's electronic permittivity, and is half way between at 0.3 Å. Where a band edge is made of d levels whose shell isn't full, DD-RSH-CAM's gap can be far too wide: by 1 to 3 eV in the monoxides from MnO to NiO (Liu et al., 2020, J. Phys.: Condens. Matter 32, 015502). In our tests it is 0.7 eV too wide in TiO₂, whose shell is empty, and in LiCoO₂, whose cobalt has no moment, it is 6.5 eV where HSE06 gives 4.2.", "With r²SCAN, VASP also relaxed the states that are stable or nearly so in a larger supercell, of 192 atoms whose images lie 14.4 Å apart, and corrected them likewise. That changed their energies by +0.01 eV at +2, +0.02 eV at +1, −0.01 eV at 0, −0.02 eV at −1 and −0.03 eV at −2. DD-RSH-CAM wasn't run in that cell, and its energies at those charges are given the same changes.", "Its levels in DD-RSH-CAM aren't settled, since not every run finished soundly.", "Counting from the valence-band top, the study from r²SCAN's energies, in HSE06's gap of 5.5 eV, has (+2/+1) unsettled at 0.19 eV; (+1/0) at 0.56 eV; (0/−1) at 3.68 eV. That puts (+1/0) 4.94 eV and (0/−1) 1.81 eV below HSE06's conduction-band bottom. That study's energy at a charge of +1 isn't plain r²SCAN's, whose self-interaction tends to spread a carrier. The trapped hole's energy is taken from its orbital, as calculated in the same structure without that carrier. Not all of that study's levels are settled.", "These further numbers aren't settled. By DD-RSH-CAM's own states, at +2, +1, 0 and −1, (+2/+1) lies 1.09 eV above the valence-band top, (+1/0) lies 1.25 eV above the valence-band top and (0/−1) lies 2.42 eV below the conduction-band bottom.", "This defect has settled charges or levels only in r²SCAN, so no other functional confirms them.", "Across a series of dopants on Zr's site in this crystal, r²SCAN, HSE06 and DD-RSH-CAM agree on the trend of the levels that all three give as values. Among 12 dopants, 24 pairs of those levels have the same charges and lie at least 5% of the gap apart in some functional, and all three put 24 of these pairs in the same order. That leaves out any level that one of them doesn't settle, on which they may agree less. On whether a dopant can turn positive, negative, both or neither anywhere in the gap, they agree for 9 of the 10 whose stable charges all three give.", "The remaining notes are on the crystal's structure and ground state.", "The crystal lies 17 meV per atom above another structure of this formula, a measured one (COD 2300296) in space group P2_1/c."]}, "run_times": {"this_property": ["Our DFT code, r²SCAN DFPT permittivity and Born charges with their ground state (12 atoms, 72 k-points, further k-points of its own for the field's response): 13 s on 16 vCPUs (Intel Xeon).", "Our DFT code, RPA@r²SCAN dielectric matrix at one q-point with its ground state (12 atoms, 4 k-points, 1,227 empty bands, 150 eV screening cutoff): 19 s on 16 vCPUs (AMD EPYC).", "Our DFT code, DD-RSH-CAM single point (12 atoms, 36 k-points): 30 s on 16 vCPUs (Intel Xeon).", "Our DFT code, DD-RSH-CAM's screened stand-in single point with band energies (12 atoms, 36 k-points, bands at 8 k-points): 47 s on 16 vCPUs (Intel Xeon).", "Our DFT code, r²SCAN single point (12 atoms, 72 k-points): 4 s on 4 vCPUs (AMD EPYC).", "Our DFT code, HSE06 single point with band energies (12 atoms, 36 k-points, bands at 8 k-points): 55 s on 16 vCPUs (Intel Xeon).", "Our DFT code, r²SCAN single point with band energies (12 atoms, 128 k-points, bands at 4 k-points): 6 s on 4 vCPUs (AMD EPYC).", "Our DFT code, r²SCAN DFPT Γ-point phonons, permittivity and Born charges with their ground state (12 atoms, 72 k-points, further k-points of its own for the field's response): 13 s on 16 vCPUs (AMD EPYC).", "pydefect, finite-size charge corrections, 77 runs: 1 to 7 s each on 4 vCPUs (AMD EPYC), summing to 3.1 min.", "Its runs, timed or not, include those on the perfect crystal, and the semilocal search for the defect's structures."]}}